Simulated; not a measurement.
{"material": "amorphous Al₉₀Ti₁₀ oxide", "family": "amorphous high-κ oxides", "design": {"base": "Al", "second": "Ti", "second_percent": 10, "third": null, "third_percent": 0, "fourth": null, "fourth_percent": 0, "nitrogen": 0}, "nominal_atomic_percent": {"Al": 35.29, "O": 60.78, "Ti": 3.92}, "method": "One cell of this glass, which learned potentials quenched from the melt and DFT then relaxed. One cell's values scatter about the glass's. Springs kept the hot anions from pairing. So fast a quench leaves more disorder than a real glass has, and the composition may really crystallise or unmix. VASP then calculated the cells in r²SCAN+rVV10 at one k-point, without spin. A cell counts as relaxed if no force is over 0.15 eV/Å. A learned potential proposes how the ions follow a strain or a field, and directions in which it slides are pinned. That can leave one cell's modulus a fifth too high. The moduli are Voigt's averages, an upper bound. Neighbours are counted within 1.32 times the cation's usual distance to its three nearest anions, and their means are over the cations. The mean bond length averages each kind of bond's median. The formation energy is from the elements' crystals and molecules, whose runs had their own cutoff and k-meshes, with no correction. The electrons' responses are plain r²SCAN's. The spectrum is of independent electrons on a finer mesh, with the empty bands raised by HSE06's shift. Tauc's line is fitted where α is 30,000 to 200,000 per cm, and no gap is given where it ends well below the cells' lowest transitions. The index is at 633 nm, from ε∞ in a finite field, with that spectrum's dispersion.", "check_against_measurements": {"summary": "Against measurements on dense films and bulk glasses of oxides and oxynitrides, this method's mean error, and its root-mean-square error in a change, were: density 1% low and 5% (45 cases); Young's modulus 18% low and 21% (29 cases); index 1% high and 3% (34 cases); dielectric constant κ 3% low and 37% (76 cases); Tauc gap 13% low and 23% (31 cases, and 1 with no value). Over amorphous materials of all sorts, they were 1% high and 2% for 50 bond lengths, and 1% high and 13% for 53 coordination numbers. No formation energy or thermal conductivity was compared.", "properties": {"density": {"bar": "met", "least_change_taken_as_resolved": "12%"}, "Young's modulus": {"bar": "missed, with an error in a change of 21% (23% among films), against a bar of 11% and 64% for predicting no change", "least_change_taken_as_resolved": "26%"}, "refractive index": {"bar": "missed, with an error in a change of 4.1% among films, against a bar of 3.5% and 19% for predicting no change", "least_change_taken_as_resolved": "7%"}, "dielectric constant κ": {"bar": "missed, with an error in a change of 37% (45% among films), against a bar of 15% and 90% for predicting no change", "least_change_taken_as_resolved": "57%"}, "Tauc gap": {"bar": "missed, with an error in a change of 23%, against a bar of 9% and 39% for predicting no change", "least_change_taken_as_resolved": "26%"}, "mean bond length": {"bar": "missed, with an error in a change of 2.7% among films, against a bar of 2% and 22% for predicting no change", "least_change_taken_as_resolved": "4%"}, "mean coordination number": {"bar": "missed, with an error in a change of 13% (15% among films), against a bar of 10% and 69% for predicting no change", "least_change_taken_as_resolved": "17%"}}}, "atoms_in_the_cell": {"Al": 36, "O": 62, "Ti": 4}, "density_g_per_cm3": 3.282, "youngs_modulus_gpa": 147.952, "mean_coordination": 4.65, "mean_bond_length_angstrom": 1.819, "formation_energy_ev_per_atom": -3.238, "static_dielectric_constant": 9.96, "refractive_index": 1.761, "tauc_gap_ev": 4.599, "bulk_modulus_gpa": 119.572, "shear_modulus_gpa": 57.179, "electronic_dielectric_constant": 3.036, "hse06_gap_between_levels_at_gamma_ev": 4.642, "failures": [], "structure_from_the_learned_potential": {"cubic_cell_side_angstrom": 10.286, "positions_angstrom": {"Al": [[3.783, 0.241, 0.875], [5.64, 3.307, 3.139], [2.493, 5.03, 0.501], [2.919, 6.531, 8.305], [5.415, 4.644, 8.919], [2.884, 7.634, 4.068], [8.642, 8.781, 3.655], [1.402, 8.885, 6.553], [2.07, 1.756, 6.435], [6.912, 0.333, 1.919], [5.341, 5.876, 2.049], [0.931, 5.769, 5.377], [10.17, 0.52, 7.824], [7.815, 6.969, 8.812], [7.477, 2.115, 8.615], [5.819, 6.84, 6.908], [6.902, 9.864, 7.557], [5.609, 9.025, 4.27], [9.292, 3.003, 6.081], [0.116, 1.196, 3.856], [5.29, 1.148, 5.495], [4.389, 0.562, 8.19], [5.631, 8.6, 10.108], [0.502, 6.715, 2.461], [6.36, 3.782, 6.243], [3.275, 4.224, 7.295], [1.792, 8.423, 9.663], [3.4, 7.519, 1.467], [7.226, 3.246, 0.894], [2.134, 2.453, 2.238], [2.924, 0.15, 3.95], [9.663, 1.219, 0.657], [1.994, 2.142, 9.456], [9.625, 5.03, 0.316], [9.135, 7.765, 6.499], [0.06, 5.139, 7.795]], "O": [[3.649, 4.86, 9.267], [4.658, 0.281, 4.084], [7.803, 3.041, 7.009], [5.031, 7.209, 0.708], [2.356, 6.762, 10.051], [8.338, 7.532, 4.877], [8.285, 2.074, 10.278], [2.542, 6.038, 4.661], [7.369, 8.071, 7.326], [2.775, 0.709, 2.219], [2.181, 3.205, 0.592], [5.104, 4.998, 3.824], [5.986, 4.31, 1.589], [2.922, 3.579, 5.632], [6.341, 10.079, 5.86], [5.513, 10.085, 0.916], [7.886, 4.578, 3.999], [2.204, 8.132, 7.996], [9.226, 6.5, 7.793], [8.562, 10.179, 1.282], [3.068, 9.003, 0.441], [6.726, 5.472, 6.15], [6.263, 6.178, 8.646], [6.732, 6.761, 2.719], [3.489, 5.656, 1.871], [10.278, 5.727, 3.803], [2.496, 9.038, 5.029], [7.376, 8.487, 9.838], [0.149, 8.744, 10.081], [1.712, 0.216, 7.345], [6.61, 3.524, 9.511], [1.754, 1.298, 4.605], [9.954, 9.213, 7.063], [9.377, 2.549, 4.363], [3.875, 2.916, 2.905], [0.506, 1.146, 9.561], [7.027, 9.451, 3.245], [1.901, 7.703, 2.56], [4.258, 8.173, 3.104], [1.522, 3.769, 3.28], [6.038, 1.168, 8.148], [0.551, 7.385, 5.841], [10.111, 4.206, 9.192], [9.402, 7.814, 2.329], [0.765, 5.512, 1.204], [0.145, 1.916, 6.727], [3.48, 1.107, 9.649], [3.895, 1.134, 6.564], [6.696, 2.049, 2.225], [10.106, 4.564, 6.126], [5.033, 3.782, 7.394], [8.691, 6.494, 0.049], [5.128, 9.188, 8.493], [8.372, 0.574, 8.105], [0.326, 1.697, 2.115], [2.331, 2.83, 7.918], [9.756, 9.956, 4.132], [4.159, 6.28, 7.137], [5.919, 2.689, 4.907], [1.78, 5.444, 7.423], [5.656, 7.54, 5.227], [8.771, 4.07, 1.536]], "Ti": [[8.93, 8.377, 0.622], [3.185, 4.328, 3.995], [6.955, 6.279, 4.393], [9.428, 4.122, 3.297]]}}, "structure_relaxed_by_dft": {"cubic_cell_side_angstrom": 10.292, "positions_angstrom": {"Al": [[3.79, 0.239, 0.876], [5.64, 3.3, 3.139], [2.491, 5.032, 0.504], [2.92, 6.533, 8.316], [5.413, 4.653, 8.923], [2.886, 7.639, 4.074], [8.646, 8.787, 3.658], [1.403, 8.89, 6.559], [2.075, 1.76, 6.439], [6.914, 0.324, 1.917], [5.339, 5.872, 2.045], [0.934, 5.773, 5.382], [10.184, 0.523, 7.827], [7.825, 6.977, 8.815], [7.482, 2.117, 8.623], [5.818, 6.861, 6.916], [6.922, 9.882, 7.55], [5.609, 9.035, 4.272], [9.302, 3.002, 6.086], [0.116, 1.2, 3.855], [5.301, 1.149, 5.498], [4.394, 0.558, 8.19], [5.634, 8.597, 10.108], [0.501, 6.719, 2.46], [6.36, 3.789, 6.25], [3.27, 4.222, 7.299], [1.796, 8.432, 9.669], [3.4, 7.524, 1.472], [7.228, 3.242, 0.891], [2.142, 2.457, 2.239], [2.925, 0.156, 3.954], [9.671, 1.212, 0.655], [2.002, 2.142, 9.465], [9.631, 5.025, 0.32], [9.145, 7.775, 6.499], [0.061, 5.144, 7.799]], "O": [[3.649, 4.868, 9.276], [4.659, 0.283, 4.091], [7.806, 3.05, 7.012], [5.032, 7.211, 0.713], [2.351, 6.766, 10.062], [8.347, 7.538, 4.881], [8.292, 2.073, 10.286], [2.546, 6.04, 4.666], [7.377, 8.082, 7.332], [2.784, 0.715, 2.222], [2.187, 3.211, 0.592], [5.102, 4.997, 3.825], [5.995, 4.307, 1.599], [2.901, 3.582, 5.635], [6.355, 10.087, 5.854], [5.518, 10.08, 0.916], [7.89, 4.588, 4.017], [2.193, 8.126, 8.0], [9.23, 6.503, 7.79], [8.566, 10.182, 1.277], [3.068, 9.008, 0.449], [6.713, 5.484, 6.148], [6.275, 6.178, 8.646], [6.727, 6.755, 2.725], [3.491, 5.659, 1.875], [10.289, 5.731, 3.808], [2.495, 9.047, 5.032], [7.381, 8.48, 9.851], [0.153, 8.75, 10.098], [1.718, 0.214, 7.349], [6.605, 3.525, 9.515], [1.756, 1.303, 4.607], [9.959, 9.222, 7.07], [9.396, 2.561, 4.365], [3.875, 2.924, 2.908], [0.509, 1.149, 9.565], [7.029, 9.445, 3.241], [1.904, 7.699, 2.567], [4.261, 8.178, 3.11], [1.535, 3.779, 3.28], [6.044, 1.167, 8.151], [0.556, 7.391, 5.845], [10.123, 4.21, 9.198], [9.406, 7.816, 2.335], [0.764, 5.509, 1.211], [0.156, 1.922, 6.731], [3.484, 1.1, 9.653], [3.904, 1.14, 6.567], [6.697, 2.041, 2.226], [10.112, 4.567, 6.131], [5.029, 3.795, 7.394], [8.707, 6.497, 0.045], [5.128, 9.188, 8.496], [8.385, 0.584, 8.105], [0.334, 1.693, 2.112], [2.337, 2.829, 7.926], [9.756, 9.967, 4.135], [4.163, 6.294, 7.15], [5.919, 2.697, 4.911], [1.783, 5.443, 7.424], [5.659, 7.552, 5.231], [8.768, 4.077, 1.543]], "Ti": [[8.938, 8.379, 0.627], [3.186, 4.339, 3.996], [6.953, 6.286, 4.402], [9.431, 4.139, 3.305]]}}, "run_times": ["melt and quench on the learned potential PET-MAD-S 1.6 (with VASP's single points, to correct its pressure), 6 runs (102 atoms): 6,731 to 7,013 s each on 4 vCPUs (AMD EPYC).", "r²SCAN+rVV10 relaxation in VASP, 6 runs (102 atoms): 278 to 685 s each on 16 vCPUs (AMD EPYC, Intel Xeon).", "r²SCAN response to a field in VASP, 4 runs (102 atoms): 562 to 1,607 s each on 16 vCPUs (AMD EPYC, Intel Xeon).", "r²SCAN+rVV10 force constants in VASP, 4 runs (102 atoms): 530 to 889 s each on 16 vCPUs (AMD EPYC).", "r²SCAN+rVV10 elastic constants in VASP, 6 runs (102 atoms): 669 to 1,387 s each on 16 vCPUs (AMD EPYC, Intel Xeon).", "HSE06 levels in VASP, 4 runs (102 atoms): 105 to 426 s each on 16 vCPUs (AMD EPYC, Intel Xeon).", "r²SCAN optical spectrum in VASP, 4 runs (102 atoms): 461 to 721 s each on 16 vCPUs (AMD EPYC, Intel Xeon)."]}